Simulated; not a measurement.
{"formula": "Ca2ScRh7P3", "space_group": "I-4m2", "property": "optical response and colour of a metal", "method": {"name": "r²SCAN", "program": "dft", "known_error": "In our tests on 21 metals, its reflectance near 633 nm missed the measured one by 4 percentage points in the median, but by 19 to 28 in copper, TiN and AuAl₂, and in an earlier test by 38 in VN."}, "notes": ["The spectrum is that of independent particles, without local fields or spin–orbit coupling. The free electrons' damping isn't calculated, but taken as 0.1 eV. The transitions between bands are smeared by 0.1 eV, and their lifetimes, which would smooth peaks and dips, are left out.", "A reflectance is a flat surface's at normal incidence, and the colour is that of its mirror reflection in daylight. They and ε are means over polarisations. The film is free-standing and has that mean ε, and the sunlight is AM1.5G. The sphere is far smaller than the wavelength, and a value for a range is a mean over photon energy.", "The lowest plasmon is taken as the first energy at which ε₁ rises through zero with an ε₂ under 2, or under 5 if that zero is sharp. The strongest peak of energy loss can lie far higher. Over 8 eV ε₁ often grazes zero, so the plasmon can be many eV wide, and another zero could have counted. Its energy hasn't been tested against measurement."], "values": {"unscreened_plasma_energy_of_free_electrons_eV": 3.25, "least_unscreened_plasma_energy_over_polarisations_eV": 1.93, "polarisation_of_plasmon_and_onset": "across c", "lowest_plasmon_eV": 13.72, "interband_onset_eV": null, "reflectance_percent": {"450 nm": 51, "550 nm": 55, "633 nm": 60, "650 nm": 61}, "permittivity_at_633_nm": {"ε1": -5.8, "ε2": 20}, "interband_ε2": {"0.5 eV": 82, "0.75 eV": 55, "1 eV": 35, "1.25 eV": 31, "1.5 eV": 24, "2 eV": 19, "3 eV": 11, "5 eV": 6.2}, "plasmonic_quality_−ε1/ε2_at_633_nm": 0.3, "colour_CIELAB": {"L*": 79, "a*": 3, "b*": 4, "C*": 5}, "sunlight_absorbed_by_an_opaque_piece_percent": 40, "daylight_through_a_10_nm_film_percent": 27, "width_of_hyperbolic_range_eV": 0.0, "absorption_of_a_small_sphere_in_water_um2_per_um3": {"400 to 700 nm": 18, "700 to 1350 nm": 4.9}, "mean_interband_ε2_from_800_to_2500_nm": 43}, "structure": {"cell": {"a": 4.001, "c": 26.205}, "sites": [["Ca", "4e", 0, 0, 0.1632], ["Sc", "2a", 0, 0, 0], ["Rh", "2b", 0, 0, 0.5], ["Rh", "4e", 0, 0, 0.2886], ["Rh", "4f", 0, 0.5, 0.0752], ["Rh", "4f", 0, 0.5, 0.5749], ["P", "2c", 0, 0.5, 0.25], ["P", "4e", 0, 0, 0.3793]], "relaxed_in": "r²SCAN", "starting_structure": "a guess, made by putting other elements into another crystal's structure, and relaxing or resizing it with learned potentials"}, "ground_state": {"method": "r²SCAN", "program": "dft", "energy_above_hull_meV_per_atom": 0, "magnetic_order": "none"}, "notes_on_the_results": {"notes": ["The free electrons' plasma energy is 3.25 eV (3.7 across c and 1.9 along c). The plasmon is given for light polarised across c, where the crystal conducts best. That polarisation's ε₁ first rises through zero at 6.45 eV, but with an ε₂ of 4.3 that is too damped to count as a plasmon. With such a loss a zero counts only if its width is under a fifth of its energy, and this one's width is 4.76 eV. The lowest zero that is sharp, or has little loss, is the plasmon at 13.72 eV.", "For light polarised across c, the ε₂ of the transitions between bands is already over 1 at 0.3 eV, the lowest energy that is looked at, so no onset is given. A clear window, in which it stays under 1 just above the plasmon, is looked for only where the plasmon lies under 5 eV.", "At 633 nm, depending on the polarisation, it reflects 61% across c and 57% along c, a contrast of 5 points by the unrounded values.", "The absorption of a small sphere of it in water has no strong, clear peak between 0.5 and 5 eV, but rises to 76 μm² per μm³ by 5 eV. The sphere's plasmon needs ε₁ near −3.5 and a small ε₂.", "From 5.13 eV to 6.20 eV, ε₁ is negative for one polarisation and positive for another, and that is the widest of several such stretches. But to count as hyperbolic it has to be larger in size than ε₂ in both, and no such range is 0.05 eV wide. Within that stretch it comes nearest at 5.60 eV, where ε is −1.0 + 5.1i across c and 1.1 + 6.0i along c."]}, "run_times": {"this_property": ["r²SCAN single point with independent-particle optics (13 atoms, 288 k-points, 198 bands, k·p interpolation between the k-points): 2.9 min on 4 vCPUs (AMD EPYC)."]}}